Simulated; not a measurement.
{"material": "TiP on β-Ga₂O₃(001)", "family": "contacts to zinc oxide and gallium oxide", "design": {"semiconductor": "beta-Ga2O3", "face": "(001)", "contact": "TiP"}, "name": "TiP on β-Ga₂O₃(001)", "semiconductor": "beta-Ga2O3", "semiconductor_face": "(001)", "contact": "TiP", "contact_structure": "relaxed from COD 9008969", "contact_space_group": "P6_3/mmc", "spin": "none, so any magnetic order is left out", "terminating_element": null, "segregated_element": null, "method": "Periodic cells of alternating semiconductor and contact, each with two interfaces and its own orientation of the contact, which takes the strain. The learned potential PET-MAD chose each cell's endings and arrangement. The DFT code then relaxed all but the semiconductor's middle in r²SCAN (PAW, 480 eV). A barrier joins r²SCAN's Fermi level to the bulk's HSE06 band edges through the electrostatic potential in that middle. It and the interface energy are means of the cell's two interfaces. The interface energy is against the bulk semiconductor and the strained contact, whose strain energy is the learned potential's, at the chemical potentials given, which are in the middle of any range that is left free, and against the pure element for any added atoms. That with no reservoir has each cell at the potentials that favour it least, of those that the two crystals allow. A relaxation has settled once its forces are under 0.12 eV/Å and the next step promises under 0.03 eV, or once they are under 0.35 eV/Å and two steps have gained under 0.03 eV.", "check_against_measurements": {"summary": "This method failed its comparison with measurements on such contacts. Against published electron barriers of 28 contacts on ZnO and β-Ga₂O₃, it was 0.57 eV off (root mean square), and 0.28 eV too low on average. The difference between two contacts was 0.75 eV off, which is worse than the 0.25 eV of predicting none, as it makes barriers vary with the metal far more than measured ones do. Compounds and interface energies are unchecked. That comparison came before the search was made to favour stoichiometric faces, and a rerun of most of its cases was still worse than predicting none. The calculated gaps of ZnO and β-Ga₂O₃ are only 2.50 and 4.19 eV, against a measured 3.35 (as quoted in Allen's thesis, University of Canterbury, 2008) and 4.88 (as quoted by Mock et al., Physical Review B 96, 245205, 2017), so hole barriers are probably too low. So these values are this method's, and aren't known to be a real contact's.", "properties": {}}, "notes": ["every interface is clean and at 0 K; the search lets the outer 3 to 4 Å of each crystal mix, which for a reactive metal can take up most or all of the contact, as that may be only 11 Å thick", "the search is short and can miss the lowest arrangement, and the barriers have no image lowering or band bending", "the k-mesh is shifted to leave out the zone's centre, so states at a band's very edge aren't sampled; a negative barrier means that the Fermi level lies in the band, and its size is rough", "in choosing the cells, any more or less O than a stoichiometric face has was priced at whichever end of the semiconductor's range of chemical potentials favours it least"], "caution": "Some of these results are doubtful; see the notes after them.", "electron_barrier_eV": -0.0, "hole_barrier_eV": 4.19, "hse06_band_gap_eV": 4.19, "interface_energy_J_per_m2": -1.24, "interface_energy_with_no_reservoir_J_per_m2": 1.82, "values_are": "means over the cells", "cells_without_a_result": 0, "barrier_standard_error_eV": 0.19, "barrier_standard_error_is": "from the 0.27 eV by which such a contact's cells usually scatter", "chemical_potentials_against_the_elements_eV": {"Ga": -2.61, "O": -1.74, "Ti": -1.32, "P": -1.32}, "cells": [{"contact_face": "(0001)", "contact_strains_percent": [0.3, 0.1], "area_angstrom2": 74.5, "formula": "Ga64O107P35Ti42", "electron_barrier_eV": -0.0, "hole_barrier_eV": 4.19, "interface_energy_J_per_m2": -1.17, "rough_electron_barriers_at_the_semiconductors_upper_and_lower_faces_from_the_field_in_its_middle_eV": [0.16, -0.16], "k_mesh": [4, 2, 1], "largest_force_eV_per_angstrom": 0.104, "relaxation_settled": true, "thickest_mixed_layer_angstrom": 0.0, "contact_atoms": 77, "contact_atoms_over_3.6_angstrom_from_the_semiconductors": 49, "structure_from_the_learned_potential": {"lattice_angstrom": [[6.077, 0.0, 0.0], [3.038, 12.256, 0.0], [-0.426, 3.551, 40.163]], "species": ["Ti", "Ti", "Ti", "Ti", "Ti", "Ti", "Ti", "P", "P", "P", "P", "P", "P", "P", "Ti", "Ti", "Ti", "Ti", "Ti", "Ti", "Ti", "O", "O", "O", "O", "O", "O", "O", "O", "O", "O", "O", "Ga", "Ga", "Ga", "Ga", "O", "O", "O", "Ga", "Ga", "Ga", "Ga", "O", "O", "O", "O", "O", "O", "O", "O", "Ga", "Ga", "Ga", "Ga", "O", "O", "O", "O", "Ga", "Ga", "Ga", "Ga", "O", "O", "O", "O", "O", "O", "O", "O", "Ga", "Ga", "Ga", "Ga", "O", "O", "O", "O", "Ga", "Ga", "Ga", "Ga", "O", "O", "O", "O", "O", "O", "O", "O", "Ga", "Ga", "Ga", "Ga", "O", "O", "O", "O", "Ga", "Ga", "Ga", "Ga", "O", "O", "O", "O", "O", "O", "O", "O", "Ga", "Ga", "Ga", "Ga", "O", "O", "O", "O", "Ga", "Ga", "Ga", "Ga", "O", "O", "O", "O", "O", "O", "O", "O", "Ga", "Ga", "Ga", "Ga", "O", "O", "O", "O", "Ga", "Ga", "Ga", "Ga", "O", "O", "O", "O", "O", "O", "O", "O", "Ga", "Ga", "Ga", "Ga", "O", "O", "O", "O", "Ga", "Ga", "Ga", "Ga", "O", "O", "O", "O", "O", "O", "O", "O", "Ga", "Ga", "Ga", "Ga", "O", "Ga", "O", "O", "Ga", "Ga", "O", "Ga", "O", "O", "O", "O", "O", "O", "O", "O", "O", "Ti", "Ti", "Ti", "Ti", "Ti", "Ti", "Ti", "P", "P", "P", "P", "P", "P", "P", "Ti", "Ti", "Ti", "Ti", "Ti", "Ti", "Ti", "P", "P", "P", "P", "P", "P", "P", "Ti", "Ti", "Ti", "Ti", "Ti", "Ti", "Ti", "P", "P", "P", "P", "P", "P", "P", "Ti", "Ti", "Ti", "Ti", "Ti", "Ti", "Ti", "P", "P", "P", "P", "P", "P", "P"], "cartesian_positions_angstrom": [[5.5, 10.541, -15.934], [5.44, 0.041, -15.91], [2.508, 1.736, -15.888], [5.518, 7.039, -15.838], [2.544, 5.278, -15.802], [2.415, 8.767, -15.825], [5.577, 3.515, -15.759], [4.418, 12.188, -14.439], [4.476, 8.877, -14.406], [1.697, 3.484, -14.339], [7.454, 10.65, -14.29], [4.673, 5.348, -14.184], [7.463, 6.942, -14.188], [4.426, 1.681, -14.198], [2.341, 8.781, -12.88], [5.272, 10.64, -12.81], [5.897, 3.451, -12.758], [2.271, 1.294, -12.745], [8.668, 12.205, -12.614], [5.517, 7.285, -12.598], [2.853, 5.441, -12.419], [3.57, 7.396, -12.342], [0.459, 1.709, -12.261], [6.373, 9.156, -11.966], [3.32, 10.274, -11.843], [4.312, 3.965, -11.803], [1.256, 4.26, -11.688], [5.319, 12.108, -11.364], [5.985, 6.535, -10.859], [4.893, 0.098, -10.77], [2.966, 5.905, -10.554], [2.925, 2.237, -10.174], [3.182, 9.591, -10.1], [1.448, 3.383, -10.072], [6.221, 9.271, -10.073], [4.422, 3.344, -10.06], [7.834, 8.435, -9.908], [4.591, 8.486, -9.824], [5.995, 2.404, -9.803], [3.19, 0.306, -9.743], [7.56, 6.535, -9.534], [4.507, 6.558, -9.531], [6.025, 0.553, -9.327], [6.163, 10.772, -8.966], [4.571, 4.68, -8.812], [3.108, 10.874, -8.806], [1.46, 4.675, -8.77], [1.567, 0.621, -8.275], [6.082, 6.76, -8.176], [4.504, 0.623, -8.14], [3.045, 6.735, -8.108], [4.563, 10.978, -7.413], [6.073, 4.83, -7.396], [3.03, 4.883, -7.385], [7.596, 10.97, -7.399], [3.038, 2.931, -7.251], [7.594, 9.067, -7.177], [4.568, 9.077, -7.142], [6.081, 2.896, -7.132], [1.541, 1.927, -6.833], [6.079, 8.064, -6.808], [3.044, 8.081, -6.807], [4.538, 1.964, -6.782], [6.071, 11.347, -6.302], [4.562, 5.197, -6.271], [3.04, 11.371, -6.281], [1.511, 5.215, -6.262], [3.038, 7.62, -5.052], [1.531, 1.471, -5.074], [6.077, 7.609, -5.055], [4.547, 1.47, -5.046], [6.076, 10.878, -4.484], [4.557, 4.751, -4.484], [3.038, 10.878, -4.484], [1.519, 4.751, -4.484], [3.038, 3.757, -4.196], [4.557, 9.885, -4.196], [6.076, 3.757, -4.196], [7.596, 9.885, -4.196], [3.038, 1.848, -3.866], [4.557, 7.976, -3.866], [6.076, 1.848, -3.866], [7.596, 7.976, -3.866], [6.076, 12.213, -3.178], [4.557, 6.085, -3.178], [3.038, 12.213, -3.178], [1.519, 6.085, -3.178], [3.038, 8.141, -2.462], [1.519, 2.013, -2.462], [6.076, 8.141, -2.462], [4.557, 2.013, -2.462], [3.038, 6.251, -1.775], [1.519, 0.123, -1.775], [6.076, 6.251, -1.775], [4.557, 0.123, -1.775], [3.038, 4.341, -1.445], [4.557, 10.469, -1.445], [6.076, 4.341, -1.445], [7.596, 10.469, -1.445], [3.038, 9.476, -1.156], [1.519, 3.348, -1.156], [6.076, 9.476, -1.156], [4.557, 3.348, -1.156], [3.038, 0.476, -0.616], [4.557, 6.604, -0.616], [6.076, 0.476, -0.616], [7.596, 6.604, -0.616], [3.038, 9.008, 0.616], [1.519, 2.88, 0.616], [6.076, 9.008, 0.616], [4.557, 2.88, 0.616], [3.038, 0.008, 1.156], [4.557, 6.136, 1.156], [6.076, 0.008, 1.156], [7.596, 6.136, 1.156], [3.038, 5.143, 1.445], [4.557, 11.271, 1.445], [6.076, 5.143, 1.445], [7.596, 11.271, 1.445], [3.038, 3.233, 1.775], [4.557, 9.361, 1.775], [6.076, 3.233, 1.775], [7.596, 9.361, 1.775], [3.038, 1.343, 2.462], [4.557, 7.471, 2.462], [6.076, 1.343, 2.462], [7.596, 7.471, 2.462], [3.038, 9.527, 3.178], [1.519, 3.399, 3.178], [6.076, 9.527, 3.178], [4.557, 3.399, 3.178], [3.038, 7.636, 3.866], [1.519, 1.509, 3.866], [6.076, 7.636, 3.866], [4.557, 1.509, 3.866], [3.038, 5.727, 4.196], [4.557, 11.855, 4.196], [6.076, 5.727, 4.196], [7.596, 11.855, 4.196], [3.038, 10.861, 4.484], [1.519, 4.734, 4.484], [6.076, 10.861, 4.484], [4.557, 4.734, 4.484], [3.035, 1.857, 5.077], [4.564, 8.031, 5.046], [6.08, 1.852, 5.043], [7.588, 8.016, 5.056], [3.038, 10.415, 6.284], [1.526, 4.243, 6.264], [6.076, 10.42, 6.286], [4.548, 4.232, 6.256], [6.093, 1.373, 6.782], [4.562, 7.564, 6.802], [3.034, 1.416, 6.839], [7.591, 7.56, 6.824], [3.041, 6.56, 7.044], [4.559, 0.434, 7.218], [1.529, 0.412, 7.228], [6.071, 6.567, 7.188], [6.085, 4.647, 7.368], [3.012, 4.672, 7.389], [4.564, 10.734, 7.42], [7.591, 10.748, 7.42], [6.115, 2.727, 8.079], [7.562, 8.894, 8.163], [4.585, 8.876, 8.18], [3.025, 2.702, 8.275], [4.493, 4.776, 8.708], [3.054, 10.902, 8.843], [1.505, 4.82, 8.828], [6.102, 10.933, 8.897], [4.645, 2.884, 9.311], [3.061, 9.034, 9.555], [6.106, 9.017, 9.602], [1.448, 3.061, 9.641], [2.956, 7.147, 9.666], [4.424, 6.112, 9.937], [4.61, 1.059, 9.974], [1.519, 1.119, 10.027], [3.056, 0.1, 10.034], [3.094, 12.271, 10.06], [5.944, 7.137, 10.106], [7.539, 6.084, 10.353], [5.876, 3.456, 10.6], [7.632, 9.211, 10.836], [4.664, 9.488, 10.855], [2.546, 3.253, 11.323], [4.366, 5.258, 11.607], [3.116, 11.378, 11.703], [6.122, 12.074, 11.896], [3.097, 7.195, 12.3], [6.068, 1.695, 12.328], [4.861, 10.552, 12.466], [5.286, 3.592, 12.501], [2.476, 5.192, 12.577], [8.115, 8.695, 12.615], [1.858, 2.008, 12.627], [4.936, 0.173, 12.764], [4.963, 6.858, 12.758], [7.056, 10.478, 14.138], [7.064, 7.015, 14.141], [1.075, 3.701, 14.167], [4.108, 8.893, 14.158], [3.973, 1.959, 14.21], [1.038, 0.033, 14.289], [4.168, 5.238, 14.356], [5.037, 0.077, 15.722], [8.105, 8.805, 15.739], [5.125, 7.094, 15.77], [2.014, 1.834, 15.775], [5.087, 10.569, 15.77], [2.066, 5.348, 15.785], [5.133, 3.549, 15.827], [3.068, 3.581, 17.13], [6.091, 1.786, 17.136], [3.042, 0.075, 17.113], [3.084, 7.093, 17.113], [6.116, 5.34, 17.145], [3.039, 10.571, 17.087], [6.114, 8.829, 17.131], [4.063, 1.816, 18.471], [1.026, 0.041, 18.473], [7.113, 10.58, 18.468], [4.082, 5.341, 18.482], [1.036, 3.568, 18.471], [4.083, 8.842, 18.468], [7.143, 7.086, 18.479], [2.032, 1.812, 20.028], [5.079, 0.057, 20.036], [5.094, 10.571, 20.049], [2.056, 5.328, 20.04], [5.079, 3.573, 20.028], [8.149, 8.833, 20.051], [5.112, 7.094, 20.048], [4.061, 1.804, 21.579], [1.02, 0.066, 21.6], [7.12, 10.562, 21.622], [4.094, 5.346, 21.598], [1.002, 3.57, 21.584], [4.104, 8.838, 21.636], [7.149, 7.085, 21.62], [3.043, 3.573, 22.875], [6.056, 1.811, 22.946], [3.046, 0.061, 22.939], [3.113, 7.081, 22.994], [6.108, 5.34, 22.963], [3.064, 10.588, 22.986], [6.138, 8.814, 23.01]]}, "structure_relaxed_in_r2scan": {"lattice_angstrom": [[6.077, 0.0, 0.0], [3.038, 12.256, 0.0], [-0.511, 3.55, 40.218]], "species": ["Ti", "Ti", "Ti", "Ti", "Ti", "Ti", "Ti", "P", "P", "P", "P", "P", "P", "P", "Ti", "Ti", "Ti", "Ti", "Ti", "Ti", "Ti", "O", "O", "O", "O", "O", "O", "O", "O", "O", "O", "O", "Ga", "Ga", "Ga", "Ga", "O", "O", "O", "Ga", "Ga", "Ga", "Ga", "O", "O", "O", "O", "O", "O", "O", "O", "Ga", "Ga", "Ga", "Ga", "O", "O", "O", "O", "Ga", "Ga", "Ga", "Ga", "O", "O", "O", "O", "O", "O", "O", "O", "Ga", "Ga", "Ga", "Ga", "O", "O", "O", "O", "Ga", "Ga", "Ga", "Ga", "O", "O", "O", "O", "O", "O", "O", "O", "Ga", "Ga", "Ga", "Ga", "O", "O", "O", "O", "Ga", "Ga", "Ga", "Ga", "O", "O", "O", "O", "O", "O", "O", "O", "Ga", "Ga", "Ga", "Ga", "O", "O", "O", "O", "Ga", "Ga", "Ga", "Ga", "O", "O", "O", "O", "O", "O", "O", "O", "Ga", "Ga", "Ga", "Ga", "O", "O", "O", "O", "Ga", "Ga", "Ga", "Ga", "O", "O", "O", "O", "O", "O", "O", "O", "Ga", "Ga", "Ga", "Ga", "O", "O", "O", "O", "Ga", "Ga", "Ga", "Ga", "O", "O", "O", "O", "O", "O", "O", "O", "Ga", "Ga", "Ga", "Ga", "O", "Ga", "O", "O", "Ga", "Ga", "O", "Ga", "O", "O", "O", "O", "O", "O", "O", "O", "O", "Ti", "Ti", "Ti", "Ti", "Ti", "Ti", "Ti", "P", "P", "P", "P", "P", "P", "P", "Ti", "Ti", "Ti", "Ti", "Ti", "Ti", "Ti", "P", "P", "P", "P", "P", "P", "P", "Ti", "Ti", "Ti", "Ti", "Ti", "Ti", "Ti", "P", "P", "P", "P", "P", "P", "P", "Ti", "Ti", "Ti", "Ti", "Ti", "Ti", "Ti", "P", "P", "P", "P", "P", "P", "P"], "cartesian_positions_angstrom": [[5.63, 10.564, -15.975], [5.511, 0.058, -15.918], [2.575, 1.758, -15.898], [5.631, 7.03, -15.856], [2.625, 5.313, -15.817], [2.504, 8.767, -15.895], [5.643, 3.532, -15.809], [4.507, 12.2, -14.487], [4.603, 8.897, -14.499], [1.721, 3.518, -14.381], [7.55, 10.624, -14.31], [4.7, 5.329, -14.26], [7.573, 6.983, -14.19], [4.508, 1.697, -14.239], [2.745, 8.855, -13.016], [5.252, 10.66, -12.788], [5.932, 3.407, -12.808], [2.376, 1.322, -12.832], [8.693, 12.218, -12.673], [5.576, 7.401, -12.66], [2.918, 5.43, -12.443], [3.695, 7.297, -12.349], [0.548, 1.693, -12.304], [6.273, 9.184, -11.911], [3.372, 10.283, -11.762], [4.354, 3.98, -11.799], [1.309, 4.247, -11.697], [5.357, 12.16, -11.405], [5.983, 6.561, -10.79], [4.931, 0.112, -10.749], [2.95, 5.93, -10.54], [2.971, 2.257, -10.072], [3.116, 9.579, -10.057], [1.487, 3.398, -10.094], [6.159, 9.267, -10.06], [4.466, 3.364, -10.076], [7.772, 8.456, -9.801], [4.538, 8.501, -9.717], [6.033, 2.423, -9.782], [3.243, 0.313, -9.82], [7.514, 6.533, -9.581], [4.486, 6.566, -9.559], [6.036, 0.575, -9.321], [6.139, 10.804, -8.944], [4.565, 4.684, -8.787], [3.085, 10.879, -8.759], [1.464, 4.674, -8.749], [1.53, 0.632, -8.21], [6.081, 6.752, -8.115], [4.518, 0.633, -8.113], [3.053, 6.739, -8.074], [4.57, 11.008, -7.424], [6.068, 4.858, -7.404], [3.022, 4.9, -7.401], [7.603, 10.995, -7.399], [3.026, 2.949, -7.161], [7.598, 9.097, -7.086], [4.577, 9.11, -7.055], [6.068, 2.926, -7.065], [1.523, 1.945, -6.828], [6.083, 8.074, -6.803], [3.052, 8.093, -6.813], [4.532, 1.973, -6.784], [6.076, 11.365, -6.278], [4.556, 5.203, -6.248], [3.045, 11.385, -6.249], [1.509, 5.222, -6.239], [3.039, 7.638, -5.03], [1.527, 1.493, -5.044], [6.079, 7.624, -5.026], [4.548, 1.488, -5.023], [6.076, 10.878, -4.484], [4.557, 4.751, -4.484], [3.038, 10.878, -4.484], [1.519, 4.751, -4.484], [3.038, 3.757, -4.196], [4.557, 9.885, -4.196], [6.076, 3.757, -4.196], [7.596, 9.885, -4.196], [3.038, 1.848, -3.866], [4.557, 7.976, -3.866], [6.076, 1.848, -3.866], [7.596, 7.976, -3.866], [6.076, 12.213, -3.178], [4.557, 6.085, -3.178], [3.038, 12.213, -3.178], [1.519, 6.085, -3.178], [3.038, 8.141, -2.462], [1.519, 2.013, -2.462], [6.076, 8.141, -2.462], [4.557, 2.013, -2.462], [3.038, 6.251, -1.775], [1.519, 0.123, -1.775], [6.076, 6.251, -1.775], [4.557, 0.123, -1.775], [3.038, 4.341, -1.445], [4.557, 10.469, -1.445], [6.076, 4.341, -1.445], [7.596, 10.469, -1.445], [3.038, 9.476, -1.156], [1.519, 3.348, -1.156], [6.076, 9.476, -1.156], [4.557, 3.348, -1.156], [3.038, 0.476, -0.616], [4.557, 6.604, -0.616], [6.076, 0.476, -0.616], [7.596, 6.604, -0.616], [3.038, 9.008, 0.616], [1.519, 2.88, 0.616], [6.076, 9.008, 0.616], [4.557, 2.88, 0.616], [3.038, 0.008, 1.156], [4.557, 6.136, 1.156], [6.076, 0.008, 1.156], [7.596, 6.136, 1.156], [3.038, 5.143, 1.445], [4.557, 11.271, 1.445], [6.076, 5.143, 1.445], [7.596, 11.271, 1.445], [3.038, 3.233, 1.775], [4.557, 9.361, 1.775], [6.076, 3.233, 1.775], [7.596, 9.361, 1.775], [3.038, 1.343, 2.462], [4.557, 7.471, 2.462], [6.076, 1.343, 2.462], [7.596, 7.471, 2.462], [3.038, 9.527, 3.178], [1.519, 3.399, 3.178], [6.076, 9.527, 3.178], [4.557, 3.399, 3.178], [3.038, 7.636, 3.866], [1.519, 1.509, 3.866], [6.076, 7.636, 3.866], [4.557, 1.509, 3.866], [3.038, 5.727, 4.196], [4.557, 11.855, 4.196], [6.076, 5.727, 4.196], [7.596, 11.855, 4.196], [3.038, 10.861, 4.484], [1.519, 4.734, 4.484], [6.076, 10.861, 4.484], [4.557, 4.734, 4.484], [3.038, 1.844, 5.045], [4.562, 8.0, 5.027], [6.079, 1.843, 5.016], [7.588, 7.991, 5.033], [3.042, 10.392, 6.257], [1.522, 4.228, 6.237], [6.082, 10.402, 6.258], [4.544, 4.23, 6.233], [6.093, 1.359, 6.776], [4.548, 7.548, 6.813], [3.04, 1.398, 6.827], [7.586, 7.551, 6.832], [3.028, 6.534, 6.996], [4.562, 0.402, 7.134], [1.533, 0.386, 7.125], [6.065, 6.543, 7.123], [6.083, 4.623, 7.375], [3.003, 4.643, 7.401], [4.571, 10.712, 7.421], [7.599, 10.718, 7.429], [6.09, 2.717, 8.042], [7.555, 8.878, 8.139], [4.592, 8.872, 8.143], [3.044, 2.695, 8.212], [4.495, 4.778, 8.686], [3.052, 10.895, 8.809], [1.501, 4.788, 8.788], [6.114, 10.941, 8.851], [4.634, 2.868, 9.296], [3.123, 9.041, 9.622], [6.137, 9.016, 9.625], [1.42, 3.05, 9.692], [2.992, 7.145, 9.638], [4.451, 6.102, 9.952], [4.606, 1.039, 9.919], [1.505, 1.086, 9.882], [3.044, 0.095, 10.026], [3.088, 12.248, 10.065], [5.975, 7.129, 10.062], [7.565, 6.08, 10.338], [5.84, 3.451, 10.574], [7.665, 9.204, 10.816], [4.682, 9.53, 10.791], [2.531, 3.198, 11.272], [4.371, 5.262, 11.607], [3.123, 11.383, 11.698], [6.134, 12.1, 11.871], [3.097, 7.208, 12.305], [6.117, 1.699, 12.302], [4.867, 10.631, 12.498], [5.248, 3.612, 12.513], [2.474, 5.229, 12.597], [8.099, 8.689, 12.647], [1.908, 2.014, 12.672], [4.956, 0.248, 12.768], [4.957, 6.858, 12.79], [7.058, 10.511, 14.147], [7.06, 7.036, 14.158], [1.096, 3.716, 14.177], [4.116, 8.919, 14.154], [3.982, 1.982, 14.22], [1.044, 0.052, 14.305], [4.195, 5.215, 14.35], [5.047, 0.085, 15.732], [8.096, 8.83, 15.741], [5.102, 7.111, 15.774], [2.019, 1.849, 15.786], [5.108, 10.591, 15.774], [2.077, 5.361, 15.791], [5.155, 3.55, 15.838], [3.075, 3.597, 17.145], [6.095, 1.796, 17.164], [3.05, 0.091, 17.141], [3.076, 7.11, 17.134], [6.121, 5.356, 17.151], [3.047, 10.582, 17.108], [6.112, 8.838, 17.141], [4.059, 1.832, 18.494], [1.03, 0.059, 18.495], [7.116, 10.583, 18.487], [4.088, 5.35, 18.496], [1.039, 3.583, 18.49], [4.085, 8.85, 18.49], [7.131, 7.1, 18.497], [2.033, 1.834, 20.043], [5.081, 0.072, 20.047], [5.101, 10.581, 20.066], [2.055, 5.346, 20.052], [5.084, 3.595, 20.042], [8.15, 8.841, 20.06], [5.106, 7.105, 20.061], [4.064, 1.835, 21.591], [1.019, 0.079, 21.599], [7.128, 10.563, 21.629], [4.081, 5.361, 21.608], [1.007, 3.59, 21.593], [4.101, 8.846, 21.642], [7.136, 7.09, 21.629], [3.047, 3.603, 22.893], [6.069, 1.833, 22.963], [3.052, 0.067, 22.927], [3.094, 7.099, 23.004], [6.098, 5.345, 22.974], [3.082, 10.6, 22.988], [6.135, 8.82, 23.01]]}}, {"contact_face": "(0001)", "contact_strains_percent": [4.3, -3.7], "area_angstrom2": 74.5, "formula": "Ga64O107P49Ti56", "electron_barrier_eV": 0.0, "hole_barrier_eV": 4.18, "interface_energy_J_per_m2": -1.3, "rough_electron_barriers_at_the_semiconductors_upper_and_lower_faces_from_the_field_in_its_middle_eV": [0.12, -0.12], "k_mesh": [4, 2, 1], "largest_force_eV_per_angstrom": 0.095, "relaxation_settled": true, "thickest_mixed_layer_angstrom": 0.0, "contact_atoms": 105, "contact_atoms_over_3.6_angstrom_from_the_semiconductors": 77, "structure_from_the_learned_potential": {"lattice_angstrom": [[-1.519, 6.128, 0.0], [-12.153, 0.0, 0.0], [-3.762, 0.822, 45.977]], "species": ["Ti", "Ti", "Ti", "Ti", "Ti", "Ti", "Ti", "P", "P", "P", "P", "P", "P", "P", "Ti", "Ti", "Ti", "Ti", "Ti", "Ti", "Ti", "O", "O", "O", "O", "O", "O", "O", "O", "O", "Ga", "Ga", "O", "O", "Ga", "Ga", "O", "O", "Ga", "Ga", "Ga", "Ga", "O", "O", "O", "O", "O", "O", "O", "O", "Ga", "Ga", "Ga", "Ga", "O", "O", "O", "O", "Ga", "Ga", "Ga", "Ga", "O", "O", "O", "O", "O", "O", "O", "O", "Ga", "Ga", "Ga", "Ga", "O", "O", "O", "O", "Ga", "Ga", "Ga", "Ga", "O", "O", "O", "O", "O", "O", "O", "O", "Ga", "Ga", "Ga", "Ga", "O", "O", "O", "O", "Ga", "Ga", "Ga", "Ga", "O", "O", "O", "O", "O", "O", "O", "O", "Ga", "Ga", "Ga", "Ga", "O", "O", "O", "O", "Ga", "Ga", "Ga", "Ga", "O", "O", "O", "O", "O", "O", "O", "O", "Ga", "Ga", "Ga", "Ga", "O", "O", "O", "O", "Ga", "Ga", "Ga", "Ga", "O", "O", "O", "O", "O", "O", "O", "O", "Ga", "Ga", "Ga", "Ga", "O", "O", "O", "O", "Ga", "Ga", "Ga", "Ga", "O", "O", "O", "O", "O", "O", "O", "O", "Ga", "Ga", "Ga", "Ga", "O", "O", "Ga", "Ga", "Ga", "O", "O", "Ga", "O", "O", "O", "O", "O", "O", "O", "O", "O", "O", "Ti", "Ti", "Ti", "Ti", "Ti", "Ti", "Ti", "P", "P", "P", "P", "P", "P", "P", "Ti", "Ti", "Ti", "Ti", "Ti", "Ti", "Ti", "P", "P", "P", "P", "P", "P", "P", "Ti", "Ti", "Ti", "Ti", "Ti", "Ti", "Ti", "P", "P", "P", "P", "P", "P", "P", "Ti", "Ti", "Ti", "Ti", "Ti", "Ti", "Ti", "P", "P", "P", "P", "P", "P", "P", "Ti", "Ti", "Ti", "Ti", "Ti", "Ti", "Ti", "P", "P", "P", "P", "P", "P", "P", "Ti", "Ti", "Ti", "Ti", "Ti", "Ti", "Ti", "P", "P", "P", "P", "P", "P", "P"], "cartesian_positions_angstrom": [[-6.597, 2.82, -15.824], [-4.247, 0.196, -15.812], [-9.031, 5.539, -15.806], [-9.888, 2.013, -15.787], [-3.349, 3.751, -15.781], [-0.987, 1.143, -15.742], [-12.274, 4.644, -15.712], [-5.244, 4.341, -14.352], [-8.495, 3.568, -14.34], [-11.766, 2.584, -14.174], [-6.069, 0.745, -14.203], [-9.427, 0.026, -14.181], [-1.988, 5.423, -14.076], [-2.986, 1.59, -14.045], [-3.182, 3.685, -12.857], [-6.482, 2.811, -12.824], [-9.655, 2.205, -12.77], [-1.111, 1.294, -12.581], [-6.15, 5.751, -12.535], [-12.179, 4.913, -12.497], [-9.092, 5.638, -12.488], [-7.939, 1.587, -12.34], [-1.438, 3.416, -11.866], [-10.469, 3.92, -11.864], [-7.454, 4.314, -11.797], [-4.768, 3.747, -11.76], [-1.472, 0.324, -10.895], [-12.162, 6.002, -10.867], [-4.524, 0.216, -10.737], [-9.13, 5.966, -10.581], [-7.657, 3.422, -10.135], [-10.626, 3.399, -10.064], [-9.144, 2.309, -10.093], [-6.2, 2.29, -10.021], [-1.5, 3.224, -9.997], [-4.633, 3.247, -9.983], [-12.072, 2.292, -9.946], [-3.07, 2.324, -9.847], [-12.127, 0.378, -9.604], [-3.005, 0.423, -9.577], [-9.112, 0.399, -9.539], [-6.093, 0.407, -9.511], [-1.536, 4.671, -8.88], [-4.547, 4.7, -8.868], [-7.573, 4.67, -8.795], [-10.67, 4.673, -8.776], [-10.625, 0.611, -8.214], [-1.506, 0.607, -8.19], [-4.574, 0.623, -8.146], [-7.611, 0.622, -8.125], [-3.04, 4.855, -7.411], [-6.077, 4.874, -7.397], [-12.152, 4.846, -7.39], [-9.117, 4.87, -7.376], [-9.123, 2.931, -7.22], [-6.06, 2.94, -7.207], [-12.167, 2.916, -7.193], [-3.034, 2.934, -7.16], [-10.636, 1.936, -6.833], [-1.524, 1.918, -6.812], [-7.592, 1.97, -6.812], [-4.556, 1.941, -6.799], [-1.517, 5.218, -6.289], [-10.643, 5.222, -6.266], [-7.596, 5.211, -6.266], [-4.552, 5.218, -6.282], [-10.635, 1.49, -5.071], [-7.595, 1.502, -5.061], [-4.558, 1.479, -5.05], [-1.52, 1.472, -5.056], [-1.519, 4.751, -4.484], [-10.634, 4.751, -4.484], [-7.596, 4.751, -4.484], [-4.557, 4.751, -4.484], [-12.153, 3.757, -4.196], [-9.115, 3.757, -4.196], [-6.076, 3.757, -4.196], [-3.038, 3.757, -4.196], [-12.153, 1.848, -3.866], [-9.115, 1.848, -3.866], [-6.076, 1.848, -3.866], [-3.038, 1.848, -3.866], [-1.519, 6.085, -3.178], [-10.634, 6.085, -3.178], [-7.596, 6.085, -3.178], [-4.557, 6.085, -3.178], [-10.634, 2.013, -2.462], [-7.596, 2.013, -2.462], [-4.557, 2.013, -2.462], [-1.519, 2.013, -2.462], [-10.634, 0.123, -1.775], [-7.596, 0.123, -1.775], [-4.557, 0.123, -1.775], [-1.519, 0.123, -1.775], [-12.153, 4.341, -1.445], [-9.115, 4.341, -1.445], [-6.076, 4.341, -1.445], [-3.038, 4.341, -1.445], [-10.634, 3.348, -1.156], [-7.596, 3.348, -1.156], [-4.557, 3.348, -1.156], [-1.519, 3.348, -1.156], [-12.153, 0.476, -0.616], [-9.115, 0.476, -0.616], [-6.076, 0.476, -0.616], [-3.038, 0.476, -0.616], [-10.634, 2.88, 0.616], [-7.596, 2.88, 0.616], [-4.557, 2.88, 0.616], [-1.519, 2.88, 0.616], [-12.153, 0.008, 1.156], [-9.115, 0.008, 1.156], [-6.076, 0.008, 1.156], [-3.038, 0.008, 1.156], [-12.153, 5.143, 1.445], [-9.115, 5.143, 1.445], [-6.076, 5.143, 1.445], [-3.038, 5.143, 1.445], [-12.153, 3.233, 1.775], [-9.115, 3.233, 1.775], [-6.076, 3.233, 1.775], [-3.038, 3.233, 1.775], [-12.153, 1.343, 2.462], [-9.115, 1.343, 2.462], [-6.076, 1.343, 2.462], [-3.038, 1.343, 2.462], [-10.634, 3.399, 3.178], [-7.596, 3.399, 3.178], [-4.557, 3.399, 3.178], [-1.519, 3.399, 3.178], [-10.634, 1.509, 3.866], [-7.596, 1.509, 3.866], [-4.557, 1.509, 3.866], [-1.519, 1.509, 3.866], [-12.153, 5.727, 4.196], [-9.115, 5.727, 4.196], [-6.076, 5.727, 4.196], [-3.038, 5.727, 4.196], [-10.634, 4.734, 4.484], [-7.596, 4.734, 4.484], [-4.557, 4.734, 4.484], [-1.519, 4.734, 4.484], [-12.151, 1.856, 5.063], [-9.114, 1.877, 5.07], [-6.079, 1.886, 5.05], [-3.038, 1.87, 5.043], [-10.628, 4.266, 6.275], [-7.604, 4.275, 6.301], [-4.566, 4.258, 6.266], [-1.509, 4.269, 6.261], [-3.037, 1.397, 6.79], [-6.072, 1.44, 6.806], [-12.152, 1.391, 6.818], [-9.109, 1.446, 6.837], [-4.569, 0.425, 7.156], [-7.587, 0.448, 7.177], [-1.525, 0.416, 7.194], [-10.614, 0.444, 7.225], [-12.156, 4.633, 7.382], [-3.038, 4.61, 7.382], [-9.119, 4.656, 7.407], [-6.07, 4.637, 7.412], [-3.008, 2.724, 8.108], [-12.142, 2.726, 8.156], [-6.088, 2.745, 8.183], [-9.133, 2.762, 8.236], [-1.523, 4.825, 8.764], [-10.606, 4.819, 8.79], [-4.563, 4.775, 8.793], [-7.57, 4.83, 8.924], [-1.501, 2.921, 9.481], [-4.565, 2.923, 9.529], [-10.665, 2.981, 9.573], [-7.627, 2.976, 9.594], [-4.463, 1.025, 9.874], [-7.683, 1.053, 9.9], [-6.07, 0.176, 10.04], [-10.669, 6.121, 10.052], [-4.478, 6.116, 10.058], [-1.423, 1.014, 10.088], [-10.648, 1.064, 10.127], [-13.628, 6.005, 10.161], [-12.177, 3.619, 10.603], [-3.021, 3.287, 10.607], [-6.141, 2.937, 10.863], [-9.114, 3.49, 10.921], [-4.695, 5.092, 11.598], [-10.766, 5.666, 11.884], [-1.755, 5.291, 11.892], [-6.088, 0.052, 11.928], [-11.755, 1.967, 12.378], [-2.838, 1.419, 12.4], [-3.122, 3.526, 12.484], [-9.049, 4.684, 12.483], [-12.202, 4.005, 12.515], [-6.5, 2.251, 12.618], [-5.72, 6.107, 12.766], [-10.009, 1.31, 12.77], [-1.085, 0.833, 12.813], [-7.081, 4.302, 14.08], [-10.302, 3.526, 14.201], [-4.726, 2.015, 14.211], [-7.964, 0.969, 14.218], [-1.451, 2.865, 14.32], [-3.8, 5.327, 14.33], [-12.714, 6.122, 14.377], [-8.962, 5.047, 15.729], [-5.737, 5.96, 15.767], [-6.615, 2.461, 15.797], [-9.833, 1.554, 15.818], [-3.34, 3.364, 15.839], [-0.952, 0.723, 15.842], [-12.197, 4.18, 15.856], [-5.26, 3.971, 17.156], [-2.871, 1.324, 17.157], [-1.966, 4.837, 17.19], [-8.495, 3.08, 17.158], [-6.115, 0.444, 17.117], [-11.729, 2.184, 17.192], [-10.837, 5.691, 17.159], [-3.89, 5.452, 18.516], [-1.496, 2.813, 18.519], [-11.231, 0.186, 18.528], [-7.15, 4.588, 18.504], [-4.767, 1.948, 18.501], [-10.38, 3.696, 18.524], [-7.99, 1.07, 18.509], [-3.398, 3.428, 20.08], [-1.0, 0.802, 20.083], [-12.283, 4.3, 20.092], [-6.649, 2.559, 20.081], [-5.787, 6.062, 20.077], [-9.889, 1.678, 20.09], [-9.03, 5.186, 20.087], [-3.883, 5.446, 21.646], [-1.495, 2.817, 21.649], [-11.253, 0.193, 21.654], [-7.136, 4.573, 21.653], [-4.753, 1.945, 21.649], [-10.385, 3.695, 21.658], [-7.999, 1.07, 21.657], [-5.234, 3.949, 23.001], [-2.85, 1.322, 22.999], [-1.981, 4.824, 22.999], [-8.485, 3.074, 23.01], [-6.1, 0.447, 23.008], [-11.744, 2.198, 23.005], [-10.873, 5.7, 23.01], [-3.333, 3.327, 24.35], [-0.949, 0.701, 24.351], [-12.233, 4.202, 24.355], [-6.579, 2.453, 24.358], [-5.715, 5.952, 24.354], [-9.841, 1.578, 24.359], [-8.969, 5.078, 24.361], [-3.824, 5.339, 25.924], [-1.445, 2.715, 25.92], [-11.21, 0.094, 25.921], [-7.066, 4.464, 25.929], [-4.681, 1.839, 25.926], [-10.334, 3.592, 25.926], [-7.937, 0.966, 25.927], [-3.333, 3.332, 27.5], [-0.964, 0.704, 27.491], [-12.252, 4.209, 27.481], [-6.561, 2.448, 27.5], [-5.706, 5.948, 27.502], [-9.837, 1.575, 27.486], [-8.962, 5.08, 27.487], [-5.214, 3.954, 28.877], [-2.858, 1.324, 28.869], [-2.001, 4.84, 28.861], [-8.457, 3.064, 28.833], [-6.078, 0.443, 28.854], [-11.758, 2.203, 28.816], [-10.887, 5.679, 28.824]]}, "structure_relaxed_in_r2scan": {"lattice_angstrom": [[-1.519, 6.128, 0.0], [-12.153, 0.0, 0.0], [-3.746, 0.78, 46.009]], "species": ["Ti", "Ti", "Ti", "Ti", "Ti", "Ti", "Ti", "P", "P", "P", "P", "P", "P", "P", "Ti", "Ti", "Ti", "Ti", "Ti", "Ti", "Ti", "O", "O", "O", "O", "O", "O", "O", "O", "O", "Ga", "Ga", "O", "O", "Ga", "Ga", "O", "O", "Ga", "Ga", "Ga", "Ga", "O", "O", "O", "O", "O", "O", "O", "O", "Ga", "Ga", "Ga", "Ga", "O", "O", "O", "O", "Ga", "Ga", "Ga", "Ga", "O", "O", "O", "O", "O", "O", "O", "O", "Ga", "Ga", "Ga", "Ga", "O", "O", "O", "O", "Ga", "Ga", "Ga", "Ga", "O", "O", "O", "O", "O", "O", "O", "O", "Ga", "Ga", "Ga", "Ga", "O", "O", "O", "O", "Ga", "Ga", "Ga", "Ga", "O", "O", "O", "O", "O", "O", "O", "O", "Ga", "Ga", "Ga", "Ga", "O", "O", "O", "O", "Ga", "Ga", "Ga", "Ga", "O", "O", "O", "O", "O", "O", "O", "O", "Ga", "Ga", "Ga", "Ga", "O", "O", "O", "O", "Ga", "Ga", "Ga", "Ga", "O", "O", "O", "O", "O", "O", "O", "O", "Ga", "Ga", "Ga", "Ga", "O", "O", "O", "O", "Ga", "Ga", "Ga", "Ga", "O", "O", "O", "O", "O", "O", "O", "O", "Ga", "Ga", "Ga", "Ga", "O", "O", "Ga", "Ga", "Ga", "O", "O", "Ga", "O", "O", "O", "O", "O", "O", "O", "O", "O", "O", "Ti", "Ti", "Ti", "Ti", "Ti", "Ti", "Ti", "P", "P", "P", "P", "P", "P", "P", "Ti", "Ti", "Ti", "Ti", "Ti", "Ti", "Ti", "P", "P", "P", "P", "P", "P", "P", "Ti", "Ti", "Ti", "Ti", "Ti", "Ti", "Ti", "P", "P", "P", "P", "P", "P", "P", "Ti", "Ti", "Ti", "Ti", "Ti", "Ti", "Ti", "P", "P", "P", "P", "P", "P", "P", "Ti", "Ti", "Ti", "Ti", "Ti", "Ti", "Ti", "P", "P", "P", "P", "P", "P", "P", "Ti", "Ti", "Ti", "Ti", "Ti", "Ti", "Ti", "P", "P", "P", "P", "P", "P", "P"], "cartesian_positions_angstrom": [[-6.578, 2.811, -15.84], [-4.264, 0.268, -15.823], [-9.054, 5.606, -15.818], [-9.892, 2.037, -15.789], [-3.368, 3.735, -15.795], [-1.009, 1.206, -15.764], [-12.267, 4.649, -15.731], [-5.263, 4.393, -14.384], [-8.476, 3.628, -14.371], [-11.806, 2.609, -14.188], [-6.084, 0.79, -14.204], [-9.42, 0.043, -14.196], [-1.995, 5.446, -14.123], [-2.983, 1.629, -14.058], [-3.213, 3.764, -12.863], [-6.55, 2.891, -12.861], [-9.675, 2.248, -12.833], [-1.093, 1.206, -12.634], [-6.167, 5.746, -12.555], [-12.218, 4.91, -12.558], [-9.027, 5.637, -12.505], [-7.986, 1.664, -12.306], [-1.494, 3.509, -11.846], [-10.449, 3.902, -11.86], [-7.48, 4.318, -11.712], [-4.816, 3.73, -11.773], [-1.452, 0.302, -10.852], [-12.127, 5.995, -10.787], [-4.516, 0.209, -10.705], [-9.108, 6.007, -10.573], [-7.648, 3.389, -10.107], [-10.616, 3.397, -10.079], [-9.138, 2.315, -9.931], [-6.18, 2.293, -9.905], [-1.498, 3.239, -10.014], [-4.624, 3.246, -10.012], [-12.075, 2.306, -9.909], [-3.06, 2.33, -9.801], [-12.096, 0.373, -9.632], [-2.983, 0.415, -9.608], [-9.116, 0.388, -9.576], [-6.072, 0.397, -9.524], [-1.533, 4.661, -8.839], [-4.537, 4.686, -8.846], [-7.571, 4.661, -8.753], [-10.65, 4.66, -8.752], [-10.632, 0.598, -8.164], [-1.508, 0.598, -8.156], [-4.567, 0.611, -8.105], [-7.606, 0.607, -8.088], [-3.037, 4.857, -7.426], [-6.077, 4.877, -7.403], [-12.15, 4.854, -7.402], [-9.113, 4.875, -7.387], [-9.119, 2.943, -7.111], [-6.06, 2.95, -7.111], [-12.165, 2.924, -7.121], [-3.033, 2.94, -7.087], [-10.634, 1.932, -6.834], [-1.524, 1.914, -6.818], [-7.59, 1.957, -6.813], [-4.554, 1.937, -6.801], [-1.518, 5.216, -6.265], [-10.644, 5.224, -6.243], [-7.594, 5.224, -6.238], [-4.548, 5.217, -6.261], [-10.636, 1.499, -5.041], [-7.594, 1.508, -5.028], [-4.556, 1.492, -5.021], [-1.519, 1.486, -5.03], [-1.519, 4.751, -4.484], [-10.634, 4.751, -4.484], [-7.596, 4.751, -4.484], [-4.557, 4.751, -4.484], [-12.153, 3.757, -4.196], [-9.115, 3.757, -4.196], [-6.076, 3.757, -4.196], [-3.038, 3.757, -4.196], [-12.153, 1.848, -3.866], [-9.115, 1.848, -3.866], [-6.076, 1.848, -3.866], [-3.038, 1.848, -3.866], [-1.519, 6.085, -3.178], [-10.634, 6.085, -3.178], [-7.596, 6.085, -3.178], [-4.557, 6.085, -3.178], [-10.634, 2.013, -2.462], [-7.596, 2.013, -2.462], [-4.557, 2.013, -2.462], [-1.519, 2.013, -2.462], [-10.634, 0.123, -1.775], [-7.596, 0.123, -1.775], [-4.557, 0.123, -1.775], [-1.519, 0.123, -1.775], [-12.153, 4.341, -1.445], [-9.115, 4.341, -1.445], [-6.076, 4.341, -1.445], [-3.038, 4.341, -1.445], [-10.634, 3.348, -1.156], [-7.596, 3.348, -1.156], [-4.557, 3.348, -1.156], [-1.519, 3.348, -1.156], [-12.153, 0.476, -0.616], [-9.115, 0.476, -0.616], [-6.076, 0.476, -0.616], [-3.038, 0.476, -0.616], [-10.634, 2.88, 0.616], [-7.596, 2.88, 0.616], [-4.557, 2.88, 0.616], [-1.519, 2.88, 0.616], [-12.153, 0.008, 1.156], [-9.115, 0.008, 1.156], [-6.076, 0.008, 1.156], [-3.038, 0.008, 1.156], [-12.153, 5.143, 1.445], [-9.115, 5.143, 1.445], [-6.076, 5.143, 1.445], [-3.038, 5.143, 1.445], [-12.153, 3.233, 1.775], [-9.115, 3.233, 1.775], [-6.076, 3.233, 1.775], [-3.038, 3.233, 1.775], [-12.153, 1.343, 2.462], [-9.115, 1.343, 2.462], [-6.076, 1.343, 2.462], [-3.038, 1.343, 2.462], [-10.634, 3.399, 3.178], [-7.596, 3.399, 3.178], [-4.557, 3.399, 3.178], [-1.519, 3.399, 3.178], [-10.634, 1.509, 3.866], [-7.596, 1.509, 3.866], [-4.557, 1.509, 3.866], [-1.519, 1.509, 3.866], [-12.153, 5.727, 4.196], [-9.115, 5.727, 4.196], [-6.076, 5.727, 4.196], [-3.038, 5.727, 4.196], [-10.634, 4.734, 4.484], [-7.596, 4.734, 4.484], [-4.557, 4.734, 4.484], [-1.519, 4.734, 4.484], [-12.153, 1.848, 5.031], [-9.114, 1.864, 5.039], [-6.079, 1.873, 5.021], [-3.04, 1.858, 5.013], [-10.631, 4.261, 6.25], [-7.609, 4.272, 6.272], [-4.571, 4.252, 6.241], [-1.513, 4.261, 6.235], [-3.045, 1.398, 6.79], [-6.076, 1.442, 6.807], [-12.158, 1.398, 6.818], [-9.113, 1.446, 6.838], [-4.575, 0.41, 7.068], [-7.592, 0.436, 7.101], [-1.53, 0.404, 7.102], [-10.622, 0.431, 7.126], [-12.162, 4.624, 7.393], [-3.046, 4.603, 7.392], [-9.125, 4.645, 7.418], [-6.077, 4.626, 7.422], [-3.011, 2.733, 8.066], [-12.153, 2.738, 8.118], [-6.096, 2.753, 8.142], [-9.136, 2.77, 8.185], [-1.54, 4.834, 8.729], [-10.629, 4.834, 8.761], [-4.577, 4.788, 8.768], [-7.586, 4.836, 8.877], [-1.519, 2.918, 9.483], [-4.604, 2.941, 9.563], [-10.668, 2.996, 9.617], [-7.68, 2.983, 9.632], [-4.486, 1.026, 9.791], [-7.699, 1.043, 9.846], [-6.084, 0.178, 10.025], [-10.688, 6.12, 10.067], [-4.498, 6.133, 10.073], [-1.436, 1.011, 9.985], [-10.672, 1.055, 10.004], [-13.645, 6.013, 10.149], [-12.214, 3.617, 10.571], [-3.04, 3.272, 10.576], [-6.161, 2.94, 10.82], [-9.162, 3.487, 10.843], [-4.673, 5.101, 11.575], [-10.799, 5.695, 11.88], [-1.762, 5.302, 11.866], [-6.07, 0.02, 11.882], [-11.731, 1.961, 12.344], [-2.837, 1.394, 12.354], [-3.084, 3.544, 12.482], [-9.011, 4.737, 12.562], [-12.26, 3.973, 12.528], [-6.486, 2.265, 12.637], [-5.733, 6.075, 12.793], [-10.013, 1.304, 12.813], [-1.095, 0.846, 12.815], [-7.058, 4.31, 14.109], [-10.289, 3.518, 14.217], [-4.691, 1.999, 14.216], [-7.929, 0.96, 14.212], [-1.441, 2.841, 14.338], [-3.789, 5.315, 14.344], [-12.71, 6.105, 14.394], [-8.956, 5.05, 15.746], [-5.711, 5.987, 15.788], [-6.584, 2.424, 15.8], [-9.826, 1.528, 15.813], [-3.319, 3.336, 15.843], [-0.949, 0.734, 15.846], [-12.189, 4.156, 15.853], [-5.244, 3.958, 17.166], [-2.854, 1.312, 17.197], [-1.951, 4.825, 17.205], [-8.474, 3.063, 17.157], [-6.098, 0.423, 17.15], [-11.711, 2.164, 17.218], [-10.824, 5.67, 17.186], [-3.872, 5.428, 18.538], [-1.482, 2.794, 18.541], [-11.213, 0.163, 18.554], [-7.128, 4.556, 18.527], [-4.756, 1.932, 18.528], [-10.353, 3.668, 18.54], [-7.972, 1.057, 18.536], [-3.384, 3.416, 20.094], [-0.987, 0.786, 20.094], [-12.267, 4.284, 20.104], [-6.636, 2.547, 20.096], [-5.774, 6.045, 20.091], [-9.876, 1.666, 20.104], [-9.016, 5.17, 20.098], [-3.869, 5.432, 21.654], [-1.48, 2.801, 21.657], [-11.242, 0.176, 21.658], [-7.12, 4.561, 21.66], [-4.738, 1.927, 21.656], [-10.371, 3.68, 21.661], [-7.986, 1.05, 21.661], [-5.224, 3.94, 23.011], [-2.841, 1.316, 23.012], [-1.972, 4.815, 23.011], [-8.475, 3.064, 23.017], [-6.092, 0.442, 23.02], [-11.735, 2.19, 23.014], [-10.866, 5.694, 23.02], [-3.33, 3.329, 24.37], [-0.945, 0.701, 24.37], [-12.23, 4.201, 24.37], [-6.577, 2.455, 24.374], [-5.713, 5.95, 24.37], [-9.84, 1.583, 24.371], [-8.967, 5.074, 24.375], [-3.82, 5.339, 25.934], [-1.438, 2.715, 25.93], [-11.205, 0.093, 25.928], [-7.062, 4.466, 25.938], [-4.676, 1.836, 25.933], [-10.33, 3.595, 25.936], [-7.935, 0.962, 25.932], [-3.332, 3.33, 27.496], [-0.963, 0.699, 27.498], [-12.247, 4.216, 27.476], [-6.556, 2.438, 27.497], [-5.712, 5.958, 27.499], [-9.836, 1.574, 27.486], [-8.969, 5.091, 27.485], [-5.214, 3.957, 28.863], [-2.857, 1.316, 28.885], [-1.984, 4.834, 28.864], [-8.45, 3.06, 28.808], [-6.074, 0.426, 28.877], [-11.757, 2.212, 28.807], [-10.884, 5.672, 28.849]]}}], "notes_on_the_results": {"notes": ["in cells 1 and 2 one or more of the contact's atoms have at least four O neighbours, as in their oxide, which the mixed layer's thickness can miss; the barrier is that of this reacted interface", "in cells 1 and 2 the two interfaces together hold much more O than the semiconductor's formula gives, as the search could add and remove atoms; a real contact with less O to draw on could have another barrier", "at electron barriers under 0.31 eV the Fermi level is inside r²SCAN's own conduction band, whose electrons may hold the barrier up", "a negative interface energy may mean that the two crystals gain by reacting, or may come from where a free chemical potential was put in its range. The barrier is that of the arrangements found, and another search could give a different one", "the search could add or remove atoms at the chemical potentials given, as if from a reservoir, and the interface energy includes what that gained; had the two crystals been their only source, with pure elements left over, the same cells would give 1.82 J/m², or less if those elements reacted in turn", "the valence edge is the highest level on the k-mesh, without spin–orbit coupling, so the gap and the hole barrier may be a little over this method's converged values"]}, "run_times": ["structure search with the learned potential PET-MAD, 2 runs (248 to 276 atoms): 1,284 to 1,460 s each on 16 vCPUs (AMD EPYC).", "r²SCAN relaxation, 2 runs (248 to 276 atoms): 857 to 1,348 s each on 16 vCPUs (Intel Xeon).", "r²SCAN single point (248 atoms): 2,654 s on 16 vCPUs (Intel Xeon).", "r²SCAN single point (276 atoms): 218 s on 60 vCPUs (Intel Xeon)."]}